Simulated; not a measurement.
{"formula": "GaCl2", "space_group": "Pnna", "property": "spin–orbit splittings at the band edges", "method": {"name": "r²SCAN with spin–orbit coupling", "program": "dft", "known_error": "In our tests on 11 semiconductors with no atom heavier than tellurium, r²SCAN's split-off energies were typically 5% under the measured ones (in Carrier and Wei, arXiv:cond-mat/0403409), while its gaps are usually too narrow, and its spin splittings have had only one test against measurement (Sakano et al., arXiv:1205.3005)."}, "notes": ["The bands, and so the gap, were made self-consistent with spin–orbit coupling, with no atom moved.", "The crystal has an inversion, which with time reversal keeps every level twofold, so no band's spins are split.", "Coordinates of k are in the reciprocal axes of the conventional cell.", "The remaining notes are on the crystal's structure and ground state.", "A real form can lie above another if it is made at high pressure or temperature. DFT can also misrank two forms, as r²SCAN puts rutile above anatase, and hcp Co above bcc.", "The gap of a halide in r²SCAN+rVV10 is typically 25 to 35% too narrow, by our tests."], "caution": "The crystal's structure or ground state is in some doubt; see the notes after the results.", "values": {"r²SCAN_gap_without_the_coupling_eV": 3.9, "r²SCAN_gap_with_the_coupling_eV": 3.89, "valence_top_at": "near k = (0, 0.25, 0)", "conduction_bottom_at": "Γ", "valence_spin_splitting_meV": 0, "valence_spin_splitting_coefficient_α_eV_Å": 0, "conduction_spin_splitting_meV": 0, "conduction_spin_splitting_coefficient_α_eV_Å": 0}, "structure": {"cell": {"a": 7.139, "b": 9.377, "c": 9.414}, "sites": [["Ga", "4c", 0.25, 0, 0.1818], ["Ga", "4d", 0.6697, 0.25, 0.25], ["Cl", "8e", 0.0066, 0.046, 0.3155], ["Cl", "8e", 0.1643, 0.6814, 0.4489]], "relaxed_in": "r²SCAN+rVV10", "starting_structure": "a measured one from the Crystallography Open Database"}, "ground_state": {"method": "r²SCAN+rVV10", "program": "dft", "energy_above_hull_meV_per_atom": 30, "magnetic_order": "none"}, "notes_on_the_results": {"notes": ["Without the coupling, neither edge is a threefold level that lies clear of the other bands, so no split-off energy is given.", "The remaining notes are on the crystal's structure and ground state.", "Its volume ends 6% smaller than in the measured structure from which it began, which is beyond the usual error.", "The crystal lies 30 meV per atom above another structure of this formula, one built by analogy with a form of GaBrCl, in space group C2/m."]}, "run_times": {"this_property": ["r²SCAN single point (24 atoms, 16 k-points): 21 s on 4 vCPUs (AMD EPYC).", "r²SCAN single point (24 atoms, 72 k-points): 11 s on 16 vCPUs (AMD EPYC).", "r²SCAN single point with band energies (24 atoms, 16 k-points, bands at 43 k-points): 16 s on 16 vCPUs (AMD EPYC).", "r²SCAN single point with band energies (24 atoms, 16 k-points, bands at 11 k-points): 21 s on 4 vCPUs (AMD EPYC).", "r²SCAN+SOC single point with band energies (24 atoms, 16 k-points, with a search for the band edges over many further k-points): 22 s on 16 vCPUs (AMD EPYC).", "Together these used 16 vCPU-minutes."]}}